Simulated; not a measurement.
{"formula": "SrPbO3", "space_group": "Pnma", "property": "large polarons", "method": {"name": "r²SCAN, by Fröhlich's model and Feynman's solution of it, from the band masses, the Born charges and the vibrations at Γ", "program": "dft", "known_error": "In our tests on six simple semiconductors and halides, the electrons' coupling lay within 20% of the value that follows from measurements in five (listed by Devreese, arXiv:cond-mat/0004497) and was half of it in CuCl (whose measured phonon we took from memory), and holes, edges of d or f bands and compounds of Pb, Bi or Po weren't tested."}, "notes": ["Spin–orbit coupling is left out. Where an edge is made of the levels of Pb, other than s levels, it can change that carrier's mass severalfold, and the other values change with the mass.", "Masses are in electron masses, at the polar phonons' energy from each band edge, and α is the Fröhlich coupling. The model leaves out short-range forces, which can trap a carrier whatever its α.", "Here k is in the reciprocal vectors of the cell that is given."], "caution": "Some of these results are doubtful; see the notes after them.", "structure": {"cell": {"a": 6.013, "b": 8.355, "c": 5.876}, "sites": [["Sr", "4c", 0.0491, 0.25, 0.4875], ["Pb", "4a", 0, 0, 0], ["O", "4c", 0.4639, 0.25, 0.597], ["O", "8d", 0.2045, 0.5511, 0.7016]], "relaxed_in": "r²SCAN", "starting_structure": "a measured one from the Crystallography Open Database"}, "values": {"electron_frohlich_coupling": 1.68, "electron_polaron_binding_meV": 84, "electron_polaron_mass_m_e": 0.8, "hole_frohlich_coupling": null, "hole_polaron_binding_meV": null, "hole_polaron_mass_m_e": null, "mean_longitudinal_polar_phonon_meV": 49}, "ground_state": {"method": "r²SCAN", "program": "dft", "energy_above_hull_meV_per_atom": 0, "magnetic_order": "none"}, "notes_on_the_results": {"notes": ["ε∞ is 5.72 and ε₀ is 21.3, and 1/ε∞ − 1/ε₀, as a mean over directions, is 0.127. The longitudinal polar modes that screen most lie between 25 and 74 meV.", "Electrons, at Γ: the conductivity mass is 0.58, and α uses ⟨√m⟩² = 0.59. Summed over the polar modes, α is 1.68, and with a mean phonon of 49 meV the length √(ħ/2mω) is 11.5 Å. The polaron is bound by 83.7 meV, and its mass is 0.80.", "Holes, at Γ: the conductivity mass is 1.0, and α uses ⟨√m⟩² = 1.3. Summed over the polar modes, α is 2.53, and with a mean phonon of 48 meV the length √(ħ/2mω) is 7.8 Å. The polaron is bound by 126 meV, and its mass is 2.2. With the band's anisotropy, the coupling is taken to add to the polaron's mass as α = 3.35 would in a round band. By direction and band, the masses run from about 0.46 to 5.8 or more, so one mass stands for them only roughly. None of these numbers for the holes counts as a value, since in r²SCAN another valley at the zone-boundary point k = (0.5, 0, 0.5), or a flat stretch of the band, lies within 0.05 eV of their edge, and the model leaves that out.", "With so narrow a calculated gap, ε∞ and a light band's mass can be far off, and the polarons' values with them.", "The remaining notes are on the crystal's structure and ground state.", "Learned potentials relaxed some other structures of this formula and put them higher, and DFT didn't calculate them, so one may still be lower.", "At its size, the gap in r²SCAN is typically 20 to 40% too narrow, by our tests, and can be under half the real one."]}, "run_times": {"this_property": ["r²SCAN DFPT Γ-point phonons, permittivity and Born charges with their ground state (20 atoms, 90 k-points, further k-points of its own for the field's response): 82 s on 16 vCPUs (AMD EPYC).", "r²SCAN single point with band energies (20 atoms, 36 k-points, bands at 56 k-points): 14 s on 16 vCPUs (Intel Xeon).", "r²SCAN single point with band energies, 3 runs (20 atoms, 36 k-points): from 9 s (bands at 10 k-points) to 15 s (bands at 24 k-points) on 4 vCPUs (Intel Xeon), summing to 37 s.", "Together these used 28 vCPU-minutes."]}}